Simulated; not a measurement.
{"formula": "La(SH)3", "space_group": "P6_3/m", "property": "spin–orbit splittings at the band edges", "method": {"name": "r²SCAN with spin–orbit coupling", "program": "dft", "known_error": "In our tests on 11 semiconductors with no atom heavier than tellurium, r²SCAN's split-off energies were typically 5% under the measured ones (in Carrier and Wei, arXiv:cond-mat/0403409), while its gaps are usually too narrow, and its spin splittings have had only one test against measurement (Sakano et al., arXiv:1205.3005)."}, "notes": ["The bands, and so the gap, were made self-consistent with spin–orbit coupling, with no atom moved.", "The crystal has an inversion, which with time reversal keeps every level twofold, so no band's spins are split.", "The remaining notes are on the crystal's structure and ground state.", "The gap in r²SCAN is typically 20 to 30% too narrow, by our tests."], "values": {"r²SCAN_gap_without_the_coupling_eV": 2.76, "r²SCAN_gap_with_the_coupling_eV": 2.75, "valence_top_at": "Γ", "conduction_bottom_at": "Γ", "valence_spin_splitting_meV": 0, "valence_spin_splitting_coefficient_α_eV_Å": 0, "conduction_spin_splitting_meV": 0, "conduction_spin_splitting_coefficient_α_eV_Å": 0}, "structure": {"cell": {"a": 8.043, "c": 4.456}, "sites": [["La", "2c", "1/3", "2/3", 0.25], ["H", "6h", 0.25, 0.1089, 0.25], ["S", "6h", 0.4026, 0.0834, 0.25]], "relaxed_in": "r²SCAN", "starting_structure": "a calculated one, made by putting other elements into a structure from the Materials Project or the Crystallography Open Database and relaxing it with the learned potential PET-OMat"}, "ground_state": {"method": "r²SCAN", "program": "dft", "energy_above_hull_meV_per_atom": 0, "magnetic_order": "none"}, "notes_on_the_results": {"notes": ["Without the coupling, neither edge is a threefold level that lies clear of the other bands, so no split-off energy is given."]}, "run_times": {"this_property": ["r²SCAN+SOC single point with band energies (14 atoms, 45 k-points, with a search for the band edges over many further k-points): 7 s on 16 vCPUs (Intel Xeon)."]}}